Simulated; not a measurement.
{"formula": "Sb2Se3", "space_group": "Pnma", "property": "point defect", "of": {"defect": "As on Se's site", "site": ["Se", "4c", 0.3721, 0.25, 0.5542]}, "method": {"name": "r²SCAN+rVV10 supercell at one k-point, searched from several starting structures in PBEsol, corrected for its size, and set against HSE06's band edges, with the energies of the states that are stable or nearly so from a larger supercell of 120 atoms", "program": "VASP 6.6.1, with our DFT code for the band edges and the permittivity, and pydefect 0.10.1 for the correction", "known_error": "Twenty-four acceptors' levels were 0.26 eV from measured ones on average, and mostly too deep; formation energies were 0.5 eV off for Schottky and Frenkel pairs, nearly all in halides, and a like calculation of neutral oxygen vacancies was 0.8 eV off; those tests had no larger supercell, with which 21 acceptors' error fell from 0.22 to 0.16 eV."}, "notes": ["Only the nearest neighbours are listed, so longer bonds may be left out. An element's sites are numbered in the order in which the structure lists them.", "The remaining notes are on the crystal's structure and ground state.", "Without spin–orbit coupling, a narrow gap in r²SCAN+rVV10 of a compound of Sb, Te, Hg or Tl can be too wide as well as too narrow."], "caution": "Some of these results are doubtful; see the notes after them.", "values": {"host_band_gap_eV": 1.41, "stable_charges": [1, -1], "transition_levels": [{"charges": "+1/-1", "above_valence_band_eV": 0.57, "below_conduction_band_eV": 0.83}], "formation_energy_with_fermi_level_at_valence_band_top_eV": {"+1": 0.05, "0": 1.03, "-1": 1.2}, "formation_energy_with_fermi_level_in_mid_gap_eV": 0.5, "growth_for_these_energies": {"favours_the_defect": "most", "chemical_potentials_from_elements_at_0_K_eV": {"As": -0.04, "Se": -0.48}, "in_equilibrium_with": ["solid Sb₂AsSe₂ from our own calculations"]}, "capture_of_a_carrier": {"charge_before": 0, "captures": "electron", "zero_phonon_line_eV": 1.24, "relaxation_energy_eV": 0.33, "mean_phonon_energy_meV": 13, "huang_rhys_factor": 24.6, "classical_barrier_to_nonradiative_capture_eV": 0.62, "emission_peak_if_radiative_eV": 0.91, "emission_width_at_300_K_eV": 0.31}}, "structure": {"cell": {"a": 12.011, "b": 3.989, "c": 11.603}, "sites": [["Sb", "4c", 0.0302, 0.25, 0.1709], ["Sb", "4c", 0.3552, 0.25, 0.9615], ["Se", "4c", 0.0531, 0.25, 0.6287], ["Se", "4c", 0.2104, 0.25, 0.306], ["Se", "4c", 0.3721, 0.25, 0.5542]], "relaxed_in": "r²SCAN+rVV10", "starting_structure": "a measured one from the Crystallography Open Database"}, "ground_state": {"method": "r²SCAN+rVV10", "program": "our DFT code", "energy_above_hull_meV_per_atom": 0, "magnetic_order": "none"}, "notes_on_the_results": {"notes": ["Charges from +1 to −1 were calculated, in a supercell of 60 atoms whose images lie 11.6 Å apart. There, at one mean-value k-point, away from Γ, VASP relaxed 40 defect structures with PBEsol, and then, with r²SCAN+rVV10, the best at each charge that the defect held. A relaxation stops, often at its first step in the second functional, once it is predicted to gain under 4 meV more in the first or 8 meV in the second, and that gain is counted. One that runs out of steps may have up to 50 meV left. The size correction (after Kumagai and Oba) uses a static permittivity of 13 to 111 by axis. Each of three sites of Se had its own search through the charges. The numbers here are for the site Se3, on which the defect costs least in r²SCAN+rVV10, to within 0.05 eV, at a charge of +1.", "Aligned by the mean electrostatic potential, HSE06's valence-band top lies 0.17 eV below r²SCAN+rVV10's, and its conduction-band bottom 0.15 eV above r²SCAN+rVV10's, whose gap is 1.08 eV with the supercell's settings. These values leave out spin–orbit coupling, which narrows the ground state's gap by 0.08 eV. Unless it is said below, a deep level stays put while those edges move, so its depth changes by that edge's shift.", "With r²SCAN+rVV10, VASP also relaxed the states that are stable or nearly so in a larger supercell, of 120 atoms whose images lie 16.7 Å apart, and corrected them likewise. That changed their energies by −0.05 eV at +1, −0.02 eV at 0 and −0.01 eV at −1. The results include those changes, while the structures, the relaxation that follows a capture and any other state's energy are the first cell's. Counting from the valence-band top, the first cell alone gave (+1/−1) at 0.55 eV.", "The level (+1/−1) takes more than one electron at once (negative U), and there the charge 0 lies 0.41 eV higher.", "At a charge of −1, it has 3 Sb at 2.67 to 2.86 Å, where Se had 3 Sb at 2.68 to 3.23 Å. At a charge of +1, it has 1 Se at 2.45 Å and 2 Sb at 2.63 to 2.80 Å, where Se had 3 Sb at 2.68 to 3.23 Å (of which 1 Sb is now 4.02 Å away), and lies 0.7 Å off the site.", "At a charge of 0 the defect can capture an electron from the conduction-band bottom, which frees 1.24 eV. The atoms then move, by 5.0 amu^½ Å in mass-weighted distance, and give 0.33 eV to phonons, so the emission peaks at 0.91 eV. Of that relaxation, 0.09 eV is the correction for the cell's size, mostly for the ions' polarisation beyond it. The motion and its forces are only those within the cell. By the forces that set off that motion, the phonons' mean energy is 13 meV, and so the Huang–Rhys factor is 25. That makes the band 0.16 eV wide at half its height in the cold, and 0.31 eV at 300 K. The two states' parabolas cross 0.62 eV up, which is the classical barrier to capture without light. Any error in HSE06's gap passes into these energies. This capture is at the level (0/−1), 0.17 eV above the valence-band top and 1.24 eV below the conduction-band bottom. That isn't among the levels above, since the state at a charge of 0 misses being stable by 0.41 eV where it comes nearest. In that state, with one unpaired electron and 49% of the atoms' spin on one As, it has 3 Sb at 2.68 to 3.19 Å, where Se had 3 Sb at 2.68 to 3.23 Å. Stiff modes rule the phonons' mean energy, so the Huang–Rhys factor is a lower bound. In our tests in GaN, this method's emission peaks were 0.15 to 0.9 eV too low.", "The levels on the other sites are only for information, and are from r²SCAN+rVV10's energies in the first supercell, counted from HSE06's valence-band top. On Se2 it costs 0.07 eV less in mid-gap, and has (+1/−1) at 0.41 eV. On Se1 it costs 0.01 eV less in mid-gap, and has (+1/−1) at 0.33 eV.", "With the Fermi level less than 0.20 eV below the conduction-band bottom its energy is below zero, so it would form until it had pushed the Fermi level back."]}, "run_times": {"this_property": ["Our DFT code, r²SCAN single point (20 atoms, 20 k-points): 16 s on 4 vCPUs (AMD EPYC).", "Our DFT code, r²SCAN single point (20 atoms, 84 k-points): 13 s on 16 vCPUs (AMD EPYC).", "Our DFT code, r²SCAN single point with band energies, 3 runs (20 atoms, 20 k-points): from 10 s (bands at 41 k-points) to 18 s (bands at 59 k-points) on 16 vCPUs (AMD EPYC), summing to 44 s.", "Our DFT code, r²SCAN single point with band energies (20 atoms, 32 k-points, bands at 4 k-points): 24 s on 4 vCPUs (AMD EPYC).", "Our DFT code, HSE06 single point with band energies (20 atoms, 32 k-points, bands at 4 k-points): 4.3 min on 32 vCPUs (AMD EPYC).", "Our DFT code, r²SCAN DFPT Γ-point phonons, permittivity and Born charges with their ground state (20 atoms, 40 k-points, 240-point k-mesh for the density and further k-points of its own for the field's response): 8.1 min on 16 vCPUs (AMD EPYC).", "Our DFT code, r²SCAN DFPT Γ-point phonons with their ground state (20 atoms, 162 k-points): 3.9 min on 16 vCPUs (AMD EPYC).", "pydefect, finite-size charge corrections, 40 runs: 2 to 3 s each on 4 vCPUs, summing to 1.8 min.", "Its runs, timed or not, include those on the perfect crystal, and any on an element, but not those behind its hull of competing phases."]}}